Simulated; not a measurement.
{"formula": "NiRhIr", "space_group": "I4mm", "property": "optical response and colour of a metal", "method": {"name": "r²SCAN", "program": "dft", "known_error": "In our tests on 21 metals, its reflectance near 633 nm missed the measured one by 4 percentage points in the median, but by 19 to 28 in copper, TiN and AuAl₂, and in an earlier test by 38 in VN."}, "notes": ["The spectrum is that of independent particles, without local fields or spin–orbit coupling. The free electrons' damping isn't calculated, but taken as 0.1 eV. The transitions between bands are smeared by 0.1 eV, and their lifetimes, which would smooth peaks and dips, are left out.", "A reflectance is a flat surface's at normal incidence, and the colour is that of its mirror reflection in daylight. They and ε are means over polarisations. The film is free-standing and has that mean ε, and the sunlight is AM1.5G. The sphere is far smaller than the wavelength, and a value for a range is a mean over photon energy.", "The lowest plasmon is taken as the first energy at which ε₁ rises through zero with an ε₂ under 2, or under 5 if that zero is sharp. The strongest peak of energy loss can lie far higher. Over 8 eV ε₁ often grazes zero, so the plasmon can be many eV wide, and another zero could have counted. Its energy hasn't been tested against measurement."], "structure": {"cell": {"a": 2.68, "c": 10.753}, "sites": [["Ni", "2a", 0, 0, 0], ["Rh", "2a", 0, 0, 0.3351], ["Ir", "2a", 0, 0, 0.6598]], "relaxed_in": "r²SCAN", "starting_structure": "a calculated one from the Alexandria database"}, "values": {"unscreened_plasma_energy_of_free_electrons_eV": 7.6, "least_unscreened_plasma_energy_over_polarisations_eV": 7.45, "polarisation_of_plasmon_and_onset": "none, as they are those of the mean ε", "lowest_plasmon_eV": 23.72, "interband_onset_eV": null, "reflectance_percent": {"450 nm": 75, "550 nm": 75, "633 nm": 78, "650 nm": 78}, "permittivity_at_633_nm": {"ε1": -27, "ε2": 29}, "interband_ε2": {"0.5 eV": 190, "0.75 eV": 108, "1 eV": 76, "1.25 eV": 53, "1.5 eV": 43, "2 eV": 28, "3 eV": 15, "5 eV": 4.9}, "plasmonic_quality_−ε1/ε2_at_633_nm": 0.91, "colour_CIELAB": {"L*": 90, "a*": 0, "b*": 1, "C*": 1}, "sunlight_absorbed_by_an_opaque_piece_percent": 20, "daylight_through_a_10_nm_film_percent": 11, "width_of_hyperbolic_range_eV": 0.0, "absorption_of_a_small_sphere_in_water_um2_per_um3": {"400 to 700 nm": 7.8, "700 to 1350 nm": 1.7}, "mean_interband_ε2_from_800_to_2500_nm": 84}, "ground_state": {"method": "r²SCAN", "program": "dft", "energy_above_hull_meV_per_atom": 62, "magnetic_order": "none"}, "notes_on_the_results": {"notes": ["The free electrons' plasma energy is 7.60 eV (7.7 across c and 7.4 along c). The mean ε₁ first rises through zero at 8.84 eV, but with an ε₂ of 2.8 that is too damped to count as a plasmon. With such a loss a zero counts only if its width is under a fifth of its energy, and this one's width is more than that energy. The lowest zero that is sharp, or has little loss, is the plasmon at 23.72 eV.", "The mean ε₂ of the transitions between bands is already over 1 at 0.3 eV, the lowest energy that is looked at, so no onset is given. A clear window, in which it stays under 1 just above the plasmon, is looked for only where the plasmon lies under 5 eV.", "The absorption of a small sphere of it in water has no strong, clear peak between 0.5 and 5 eV, but rises to 88 μm² per μm³ by 5 eV. The sphere's plasmon needs ε₁ near −3.5 and a small ε₂."]}, "run_times": {"this_property": ["r²SCAN single point with independent-particle optics (3 atoms, 1,600 k-points, 58 bands, k·p interpolation between the k-points): 1.8 min on 4 vCPUs (Intel Xeon)."]}}